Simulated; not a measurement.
{"material": "amorphous Al₀.₈Er₀.₂O₁.₅ on monolayer WSe₂", "family": "amorphous insulators on monolayer channels", "design": {"channel": "WSe2", "host": "Al", "guest": "Er", "share": 0.2, "nitrogen": 0}, "what": "band alignment of amorphous Al₀.₈Er₀.₂O₁.₅ and monolayer WSe₂, as the mean of 13 stacks", "method": "A stack is periodic, with one perfect trigonal prismatic sheet of 12 formula units between the two faces of a film of the insulator. The film was melted and quenched alone by the learned potential PET-MAD, with every mass set to 25 u, and four hydrogens on each face, which extra anions balance (two H₂O in an oxide). Restraints kept it within 21 Å, the anions apart, and each hydrogen on an anion near its face. That potential, with D3's dispersion, laid the sheet on the film and set the stack's height. Then r²SCAN+rVV10 relaxed its atoms for up to about eight steps at Γ, and r²SCAN at one other k-point lined up the sheet and the film's middle by the potentials at their atoms. The insulator's edges are medians over 6 cells of the glass alone, which PET-MAD quenched and r²SCAN relaxed. They are from PBE0 with 1/ε∞ of exact exchange, in one snapshot of PET-MAD's zero-point and 300 K vibrations. The sheet is cut from the 2H crystal, as r²SCAN+rVV10 relaxes that. Its edges are the free sheet's in HSE06, each moved as spin–orbit coupling moves r²SCAN's. The code is our DFT code, but for the crystal, the spin–orbit shifts and the glass's ε∞, which are VASP's. VASP is version 6.6.1, in our patched build r9 for the channel, and our patched build r10 for the permittivity. Stacks and cells of the glass are tested by their structures, with limits of our own, and those that fail are left out of the means. A stack fails if its film flew apart in the melt, if its film is polarised, if it holds a molecule of N₂, or if it partly crystallised. A cell of the glass fails for either of the last two reasons, and also counts as partly crystallised if neighbouring cations' bond-order vectors q₆ overlap by over 0.5 on average. One with a bond between two anions is also run in r²SCAN on 2×2×2 k-points, and fails unless it has a gap of at least 0.5 eV there. Any that fail several tests are counted under only one. The method's own check against measurements was made without these tests. A film counts as polarised if its ions' formal charges, such as −2 for O, add up to a dipole of over 15 e Å, or if its potential varies by over 1 eV with depth. That potential is r²SCAN's at the atoms, less the bulk glass's, averaged over each of six layers 3 Å deep, and without the part that the two surfaces share in the median of this design's films. In 1 of the 6 cells of the glass that count, the relaxation stopped with a force of over 0.1 eV/Å left. The largest is 0.16 eV/Å. PET-MAD gives forces in two ways, as the gradient of its energy and by a quicker direct prediction, which needn't agree with it. The glass alone was quenched with the gradient. The stacks, and the glasses in the method's own check against measurements, were quenched with the direct forces. The optical permittivity is from r²SCAN in VASP.", "check_against_measurements": {"summary": "This method failed its check, against 20 barriers for holes by photoemission on MoS₂ and WS₂ of one or more layers. A change of insulator was 1.31 eV off (root mean square), where 0.5 was allowed and predicting no change gives 1.28. The values were 1.0 eV off, and the worst, one each of TiO₂ and ZnO, 2.5 eV. Three changes of channel on silica were 0.95 eV off, against 0.57. Six conduction edges by internal photoemission were from 0.4 eV too low to 1.4 eV too high. These figures are from before hydrogen was tethered to the anions in the melt. The channel's gap, which the barrier for electrons subtracts, is unchecked, as are the density, the permittivity and the bonds.", "properties": {}}, "known_limit": "Where our DFT code holds a lanthanide's 4f shell in the core, it uses pslibrary's PAW files with an added f projector. That projector was set by agreement with VASP, so a repeat in VASP isn't wholly independent.", "caveats": ["A stack has a gap if r²SCAN gives it over 0.3 eV at its one k-point. The others are averaged in, and the mean is unsound if they are the majority.", "The learned potential treated Er as Y. DFT has Er with its 4f shell in the core, so the edges leave out any 4f levels.", "By our own rule, a cell is partly crystallised if its cations' strongest Bragg peak is over half a perfect crystal's. Glassy ones have 0.15 to 0.4 of it, and some lie between.", "The hybrid's gaps of these glasses can miss those of real films by about 2 eV either way. Silica's is 9.9 eV against a measured 8.9 (Afanas'ev and Stesmans, 2000).", "The quick quench leaves defects in some films, such as molecules of water, or silicon with under four anions."], "caution": "Some of these results are doubtful; see the notes after them.", "percent_of_stacks_with_a_gap": 100.0, "channel_gap_ev": 1.763, "values": {"electron_barrier_ev": 1.678, "hole_barrier_ev": 3.307, "insulator_gap_ev": 6.747, "density_g_cm3": 4.313, "optical_permittivity": 2.882}, "standard_errors_of_sampling": {"electron_barrier_ev": 0.116, "hole_barrier_ev": 0.129, "insulator_gap_ev": 0.101, "density_g_cm3": 0.037, "optical_permittivity": 0.018}, "standard_deviation_between_stacks_ev": 0.396, "with_the_glass_edges_from": {"r2scan": {"electron_barrier_ev": 0.907, "hole_barrier_ev": 1.626}, "hse06": {"electron_barrier_ev": 1.158, "hole_barrier_ev": 2.44}, "dielectric_dependent_pbe0_at_rest": {"electron_barrier_ev": 1.783, "hole_barrier_ev": 3.48}}, "tests_of_the_structures": {"stacks": {"calculated": 16, "passed": 13, "polarised": 3}, "cells_of_the_glass": {"calculated": 6, "passed": 6}}, "estimate_for_four_sheets": {"how": "No such stack was calculated. Four free sheets' edges are placed by the potentials at their outermost sheet's atoms, in the monolayer's line-up. They are from a 6×6 k-mesh, which can widen the gap by about 0.1 eV.", "electron_barrier_ev": 1.794, "hole_barrier_ev": 3.364, "channel_gap_ev": 1.59}, "definitions": "The barrier for holes is the channel's valence edge less the insulator's, and that for electrons is the insulator's conduction edge less the channel's. By our own rule, the glass's valence edge passes over one filled level for every 20 anions, which in oxides usually puts it 0.2 to 0.7 eV under the highest, and with nitrogen can put it further. Its conduction edge passes over up to as many empty levels that are spread over fewer than ten atoms.", "notes_on_the_results": {"caveats": ["The barriers rest on the dipoles of the film's faces, which the potential and the assumed amount of hydrogen set, and the standard errors leave that out. The potential feels no long-range field, and nothing keeps a film unpolarised. So a stack's barriers are for the film's middle, between faces whose own can differ by up to 1 eV in the stacks that count. An insulator that is grown on a sheet may meet it quite differently, and its screening of the sheet's gap isn't included."]}, "run_times": ["r²SCAN and HSE06 on the channel in our DFT code, 2 runs (3 to 12 atoms): 24 to 45 s each on 16 vCPUs (AMD EPYC, Intel Xeon).", "melt and quench of the film with PET-MAD, 16 runs (152 atoms): 2,171 to 4,158 s each on 4 vCPUs (AMD EPYC).", "relaxation of the sheet on the film with PET-MAD and D3, 16 runs (188 atoms): 579 to 1,018 s each on 4 vCPUs (AMD EPYC).", "r²SCAN+rVV10 relaxation of the stack in our DFT code, 16 runs (188 atoms): 88 to 176 s each on 16 vCPUs (AMD EPYC, Intel Xeon).", "melt, quench and vibrations of the glass with PET-MAD, on its energy's gradient, 6 runs (115 atoms): 2,101 to 4,535 s each on 4 vCPUs (AMD EPYC, Intel Xeon).", "r²SCAN relaxation of the glass in our DFT code, 6 runs (115 atoms): 203 to 601 s each on 16 vCPUs (AMD EPYC, Intel Xeon).", "levels of the glass in our DFT code, once with HSE06 and twice with dielectric-dependent PBE0, 6 runs (115 atoms): 159 to 315 s each on 16 vCPUs (AMD EPYC, Intel Xeon)."]}